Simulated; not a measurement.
{"formula": "Y6P2TeSe3", "space_group": "C2/m", "property": "surface energy and work function", "of": {"face": "(0 0 1)", "termination": "half a plane of Te, with Y at 0.92 Å beneath it as cut"}, "method": {"name": "r²SCAN on a slab", "program": "dft", "known_error": "In our r²SCAN tests, work functions were 0.2 eV too low on average and up to 0.7 (37 faces of 16 crystals), and five elements' mean surface energies within 21% of measurement; compounds' are untested."}, "notes": ["The surface stress is rough: in our test on one face of a metal, it went from 0.8 to 1.9 N/m with the mesh and the thickness.", "The cut leaves half of one plane on each side, and a face that ends in a whole plane can have very different values.", "The slab is bare and stoichiometric. A learned potential (PET-OMat) chose its cut and starting positions, from which r²SCAN relaxed it. A reconstruction may have been missed, and no other thickness was tried.", "The values leave out spin–orbit coupling."], "values": {"surface_energy_J_per_m2": 0.89, "work_function_eV": 3.7, "tensile_surface_stress_averaged_over_directions_N_per_m": 1.3, "outer_atoms_move_out_from_slab_middle_A": {"Te": 0.3}}, "structure": {"cell": {"a": 17.898, "b": 4.089, "c": 8.269, "beta": 103.05}, "sites": [["Y", "4i", 0.1731, 0, 0.572], ["Y", "4i", 0.1752, 0, 0.1139], ["Y", "4i", 0.4889, 0, 0.7257], ["P", "4i", 0.3318, 0, 0.663], ["Te", "2a", 0, 0, 0], ["Se", "2c", 0, 0, 0.5], ["Se", "4i", 0.3384, 0, 0.1637]], "relaxed_in": "r²SCAN", "starting_structure": "a calculated one from the Alexandria database", "slab": {"atoms": 48, "thickness_A": 16.1, "surface_cell": {"a": 4.09, "b": 17.9, "gamma": 90.0}}}, "ground_state": {"method": "r²SCAN", "program": "dft", "energy_above_hull_meV_per_atom": 27, "magnetic_order": "none"}, "notes_on_the_results": {"notes": ["The cut breaks 10.9 Y–Se (3.04 Å) and 8.2 Y–Te (3.03 to 3.06 Å) bonds per nm², for the two new faces together.", "Another cut of this face gives 0.9 J/m², as the mean of its two sides."]}, "run_times": {"this_property": ["The learned potential PET-OMat, first guess at the structure, which DFT may not use (12 atoms): 8 s on 4 vCPUs (AMD EPYC).", "The learned potential PET-OMat, screening and relaxations of candidate slabs, 3 runs (at most 112 atoms): from 26 s (1 face) to 3.9 min (17 faces) on 16 vCPUs (AMD EPYC), summing to 4.9 min.", "r²SCAN relaxation in a fixed cell, 4 runs (cell with vacuum, 5 steps): from 1.7 min (24 atoms, 45 k-points) to 2.1 min (24 atoms, 36 k-points) on 16 vCPUs (Intel Xeon), summing to 7.6 min.", "r²SCAN single point, 8 runs: from 25 s (12 atoms, 690 k-points) to 2.7 min (48 atoms, 56 k-points, cell with vacuum) on 16 vCPUs, summing to 12 min.", "Together these used 6.4 vCPU-hours.", "These runs were for 4 cuts of its faces together."]}}